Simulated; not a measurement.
{"formula": "BaCrAsO6", "space_group": "P312", "property": "relaxed structure and formation energy", "method": {"name": "r²SCAN+U (U = 1 eV on Cr)", "program": "dft", "known_error": "On oxides and halides with a U in our tests, it missed measured formation enthalpies by 0.03 eV per atom and volumes by 1% on average. Its competing phases and elements may have used any of our builds. Put on one zero, their energies agreed within 0.13 meV per atom in nine of ten, but about one magnetic run in fifty ended in another state."}, "notes": ["A learned potential took the relaxation's first steps, and DFT finished it. No distortion of lower symmetry was looked for, except any that an order of spins or orbitals brings, so the crystal may be unstable against one.", "The hull is built from a list of measured and predicted phases of these elements, in the same method. Most of those were relaxed by a learned potential and then loosely by DFT, which in a few left the potential's cell as it was.", "The energies of the metals with a U, and of O₂, F₂ and Cl₂, each have a shift that is fitted to measured formation enthalpies.", "The formation energy is relative to bcc Ba, Cr's fitted energy, black As (not its usual form) and O₂'s fitted energy.", "Our list of phases has no other structure of this formula, so none was compared.", "Its gap is called direct or indirect in the zone of the magnetic cell, which is twice as large as the crystal's primitive cell and folds its bands.", "In our tests on oxides, the gap in r²SCAN with a U missed measured ones by 0.5 eV on average, and was about as often too wide as too narrow.", "r²SCAN+U can choose the wrong magnetic order, or give one to a crystal that really has none."], "caution": "Some of these results are doubtful; see the notes after them.", "values": {"formation_energy_eV_per_atom": -2.074, "energy_above_hull_meV_per_atom": 120, "band_gap_eV": 1.18, "gap_is_direct": false, "least_direct_gap_eV": 1.23, "density_g_per_cm3": 4.89, "volume_Å3_per_atom": 13.58, "magnetic_order": "antiferromagnetic", "kind_of_order_is_decided_in_this_method": true, "net_moment_μB_per_formula_unit": 0.0, "dimensions_of_bonding": 3, "is_polar": false, "nearest_neighbours_Å": {"As–O": 1.83, "Cr–O": 1.86, "Ba–O": 2.7}, "neighbours": {"Ba": "6 O at 2.70 Å [BaO₆ octahedron, angles 80 to 100°; 6 more O at 3.46 Å]", "Cr": "6 O at 1.86 Å [CrO₆ octahedron, angles 77 to 105°]", "As": "6 O at 1.83 Å [AsO₆ octahedron, angles 79 to 105°]", "O": "1 As at 1.83 Å, 1 Cr at 1.86 Å (As–O–Cr 102°) and 1 Ba at 2.70 Å"}, "lowest_mixture_of_other_formulas": [{"formula": "BaAs2O6", "space_group": "P6_3/mcm", "share_of_atoms": 0.4, "formation_energy_eV_per_atom": -2.014, "structure_is_by_analogy": true}, {"formula": "BaCrO4", "space_group": "Pnma", "share_of_atoms": 0.4, "formation_energy_eV_per_atom": -2.51, "structure_is_from": "the Materials Project"}, {"formula": "Cr2AsO6", "space_group": "P2_1", "share_of_atoms": 0.2, "formation_energy_eV_per_atom": -1.924, "structure_is_from": "our own calculations"}], "energy_above_that_mixture_meV_per_atom": 120}, "structure": {"cell": {"a": 4.968, "c": 5.719}, "sites": [["Ba", "1a", 0, 0, 0], ["Cr", "1d", "1/3", "2/3", 0.5], ["As", "1f", "2/3", "1/3", 0.5], ["O", "6l", 0.407, 0.0038, 0.6858]], "relaxed_in": "r²SCAN+U (U = 1 eV on Cr)", "before_relaxation": {"source": "a calculated one from the Alexandria database", "space_group": "P312", "cell": {"a": 5.05, "c": 5.782}, "sites": [["Ba", "1a", 0, 0, 0], ["Cr", "1d", "1/3", "2/3", 0.5], ["As", "1f", "2/3", "1/3", 0.5], ["O", "6l", 0.4056, 0.0036, 0.6868]]}}, "notes_on_the_results": {"notes": ["Through its 6 O, Ba shares corners with 6 Cr and 6 As. Through its 6 O, Cr shares edges with 3 As, and corners with 6 Ba. Through its 6 O, As shares edges with 3 Cr, and corners with 6 Ba.", "Occupations of the d shells' natural orbitals, out of 1 for each spin, with U = 1 eV on Cr: Cr, majority 0.96, 0.46 × 2, 0.40 × 2 and minority 0.39 × 2, 0.29 × 2, 0.15.", "The electrons with a U may settle in several states, and this is the lowest that a search found in this cell."]}, "run_times": {"relaxation_and_ground_state": ["The learned potential PET-OMat, first guess at the structure, which DFT may not use (9 atoms): 16 s on 4 vCPUs (AMD EPYC).", "r²SCAN+U single point, 11 runs: from 10 s (9 atoms, 180 k-points, light settings) to 35 s (9 atoms, 8×8×8 k-mesh, spin-polarised) on 4 vCPUs (AMD EPYC), summing to 3.6 min.", "r²SCAN+U single point, 3 runs (18 atoms, spin-polarised): from 11 s (90 k-points, light settings) to 26 s (256 k-points) on 16 vCPUs (AMD EPYC), summing to 51 s.", "r²SCAN+U search for the lowest filling of the orbitals, 2 runs (spin-polarised, light settings): 8 s (9 atoms, 3×3×3 k-mesh) and 20 s (18 atoms, 12 k-points) on 4 vCPUs (AMD EPYC).", "r²SCAN+U relaxation (9 atoms, 180 k-points, spin-polarised, 6 steps): 15 s on 16 vCPUs (AMD EPYC).", "r²SCAN+U single point with band energies, 2 runs (18 atoms, 256 k-points, spin-polarised): 73 s (bands at 106 k-points) and 92 s (bands at 33 k-points) on 16 vCPUs.", "Together these used 79 vCPU-minutes."]}}